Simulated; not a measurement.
{"material": "amorphous Hf₀.₆Sc₀.₄O₁.₈ on InP", "family": "amorphous insulators on silicon, germanium and other cubic channels", "design": {"channel": "InP", "host": "Hf", "guest": "Sc", "share": 0.4, "nitrogen": 0}, "what": "one periodic stack of amorphous Hf₀.₆Sc₀.₄O₁.₈ and InP(001), with two interfaces", "formula": "Hf30In48Sc20O102P40", "method": "A stack is periodic, with two abrupt interfaces on InP(001), and has no native oxide, interlayer, hydrogen or fixed charge. Both of the channel's faces end in In. The insulator has just enough extra anions to take the electrons of the faces' cut bonds. The insulator was melted and quenched between the faces by the learned potential PET-MAD, with every mass set to 25 u, under restraints that keep the channel whole, its back bonds free of anions, the anions apart and the film unpolarised. Then r²SCAN relaxed it for up to about eight steps at one k-point, with the channel's inner planes held, and lined up the two sides by the potentials at their atoms. The insulator's edges are medians over 6 cells of the glass alone, which PET-MAD quenched and r²SCAN relaxed. They are from PBE0 with 1/ε∞ of exact exchange, in one snapshot of PET-MAD's zero-point and 300 K vibrations. The channel's edges are HSE06's at r²SCAN's lattice, with the valence edge raised as spin–orbit coupling raises r²SCAN's. The code is our DFT code, but for the channel's lattice and spin–orbit shift and the glass's ε∞, which are VASP's.", "check_against_measurements": {"summary": "This method failed its check, against internal photoemission from one group on 12 channels and photoemission from seven groups on silicon. Between channels, a change in the insulator's conduction edge over the channel's valence edge was 0.68 eV off (root mean square), where 0.5 was allowed and predicting no change gives 0.70. A change of insulator was 0.69 eV off for electrons, against 0.64, and 0.87 for holes, against 0.92. Without silica, both were about twice as far off as predicting no change. Against internal photoemission, the conduction edges of insulators other than silica lay 0.5 eV too low on silicon, on average, and 0.5 eV too high on germanium. Barriers for holes were 0.7 eV too high on average, and Al₂O₃'s and HfO₂'s on silicon 0.9 to 2.3 eV too high. Nine of the alloy channels weren't compared, SiGe among them. The channel's gap, which the barrier for electrons subtracts, is unchecked, as are the density, the permittivity and the bonds.", "properties": {}}, "caveats": ["The potential feels no long-range field, and it sets where the ions near the interface end up, and so the interface's dipole. Melting eight pairs again in r²SCAN moved their mean barriers by up to 0.7 eV, and the standard errors leave that out.", "A stack has a gap if r²SCAN gives it over 0.3 eV at its one k-point. The others are averaged in, and the mean is unsound if they are the majority.", "By our own rule, a cell is partly crystallised if its cations' strongest Bragg peak is over half a perfect crystal's. Glassy ones have 0.15 to 0.4 of it, and some lie between.", "The hybrid's gaps of these glasses can miss those of real films by about 2 eV either way. Silica's is 9.9 eV against a measured 8.9 (Afanas'ev and Stesmans, 2000)."], "this_stack": {"electron_barrier_ev": 2.473, "hole_barrier_ev": 2.272, "r2scan_gap_at_one_k_point_ev": 1.811}, "mean_of_all_stacks": {"electron_barrier_ev": 2.639, "hole_barrier_ev": 2.106, "percent_with_a_gap": 100.0}, "partly_crystallised": false, "strongest_bragg_peak_of_the_cations": 0.214, "mean_atom_of_the_channel_faces": {"bonds_to_insulator_anions": 2.375, "bonds_to_insulator_cations": 0.25, "bonds_along_the_face": 0.0, "share_with_under_four_bonds": 0.0}, "largest_force_left_ev_angstrom": 0.082, "quench_ps": 13.8, "structure_from_learned_potential": {"lattice_angstrom": [[11.81, 0.0, 0.0], [0.0, 11.81, 0.0], [0.0, 0.0, 33.034]], "sites_fractional": [["In", 0.9808, 0.9628, 0.451], ["In", 0.2834, 0.2738, 0.4375], ["In", 0.9669, 0.4752, 0.4445], ["In", 0.2447, 0.7602, 0.4562], ["In", 0.4884, 0.9826, 0.4502], ["In", 0.7506, 0.2423, 0.4362], ["In", 0.5024, 0.5003, 0.4441], ["In", 0.7319, 0.7248, 0.4566], ["P", 0.1226, 0.3755, 0.4031], ["P", 0.3814, 0.1153, 0.401], ["P", 0.1234, 0.8663, 0.404], ["P", 0.3652, 0.6289, 0.4067], ["P", 0.6223, 0.3752, 0.3986], ["P", 0.8855, 0.1086, 0.4025], ["P", 0.6234, 0.8632, 0.4065], ["P", 0.8655, 0.6243, 0.4045], ["In", 0.0005, 0.2449, 0.3578], ["In", 0.2452, 0.9958, 0.358], ["In", 0.9968, 0.7457, 0.3583], ["In", 0.2496, 0.5038, 0.3584], ["In", 0.4997, 0.2468, 0.3558], ["In", 0.7453, 0.9922, 0.3595], ["In", 0.4958, 0.7482, 0.3595], ["In", 0.749, 0.5008, 0.3563], ["P", 0.125, 0.125, 0.3128], ["P", 0.375, 0.375, 0.3128], ["P", 0.125, 0.625, 0.3128], ["P", 0.375, 0.875, 0.3128], ["P", 0.625, 0.125, 0.3128], ["P", 0.875, 0.375, 0.3128], ["P", 0.625, 0.625, 0.3128], ["P", 0.875, 0.875, 0.3128], ["In", 0.0, 0.0, 0.2681], ["In", 0.25, 0.25, 0.2681], ["In", 0.0, 0.5, 0.2681], ["In", 0.25, 0.75, 0.2681], ["In", 0.5, 0.0, 0.2681], ["In", 0.75, 0.25, 0.2681], ["In", 0.5, 0.5, 0.2681], ["In", 0.75, 0.75, 0.2681], ["P", 0.125, 0.375, 0.2234], ["P", 0.375, 0.125, 0.2234], ["P", 0.125, 0.875, 0.2234], ["P", 0.375, 0.625, 0.2234], ["P", 0.625, 0.375, 0.2234], ["P", 0.875, 0.125, 0.2234], ["P", 0.625, 0.875, 0.2234], ["P", 0.875, 0.625, 0.2234], ["In", 0.0, 0.25, 0.1788], ["In", 0.25, 0.0, 0.1788], ["In", 0.0, 0.75, 0.1788], ["In", 0.25, 0.5, 0.1788], ["In", 0.5, 0.25, 0.1788], ["In", 0.75, 0.0, 0.1788], ["In", 0.5, 0.75, 0.1788], ["In", 0.75, 0.5, 0.1788], ["P", 0.125, 0.125, 0.1341], ["P", 0.375, 0.375, 0.1341], ["P", 0.125, 0.625, 0.1341], ["P", 0.375, 0.875, 0.1341], ["P", 0.625, 0.125, 0.1341], ["P", 0.875, 0.375, 0.1341], ["P", 0.625, 0.625, 0.1341], ["P", 0.875, 0.875, 0.1341], ["In", 0.9988, 0.9997, 0.0875], ["In", 0.2459, 0.2595, 0.0875], ["In", 0.0073, 0.495, 0.0895], ["In", 0.2432, 0.7572, 0.0889], ["In", 0.498, 0.0062, 0.0885], ["In", 0.7519, 0.2483, 0.0888], ["In", 0.4996, 0.5067, 0.0881], ["In", 0.7425, 0.7568, 0.0885], ["P", 0.1338, 0.3906, 0.038], ["P", 0.381, 0.1427, 0.0433], ["P", 0.1287, 0.8834, 0.0405], ["P", 0.3706, 0.6397, 0.0429], ["P", 0.6488, 0.395, 0.0466], ["P", 0.8729, 0.1234, 0.0422], ["P", 0.626, 0.8899, 0.0423], ["P", 0.8825, 0.6291, 0.051], ["In", 0.0106, 0.2446, 0.001], ["In", 0.2426, 0.0326, 0.9982], ["In", 0.9935, 0.75, 0.0019], ["In", 0.2578, 0.5283, 0.9893], ["In", 0.4973, 0.2971, 0.0082], ["In", 0.7601, 0.0044, 0.9896], ["In", 0.4674, 0.7952, 0.0025], ["In", 0.7927, 0.5114, 0.996], ["O", 0.2258, 0.2369, 0.5697], ["O", 0.3721, 0.73, 0.7363], ["Hf", 0.4169, 0.4005, 0.7384], ["O", 0.3855, 0.94, 0.9728], ["O", 0.4177, 0.0386, 0.7208], ["O", 0.9301, 0.3288, 0.6867], ["O", 0.8751, 0.3572, 0.9724], ["O", 0.7177, 0.7403, 0.5836], ["Hf", 0.306, 0.9452, 0.8305], ["O", 0.7807, 0.4921, 0.6604], ["O", 0.175, 0.685, 0.688], ["O", 0.1401, 0.5717, 0.5738], ["O", 0.6724, 0.084, 0.824], ["O", 0.9582, 0.6375, 0.6794], ["O", 0.5778, 0.5637, 0.8909], ["Sc", 0.1259, 0.8608, 0.5444], ["O", 0.5254, 0.0844, 0.901], ["Hf", 0.3894, 0.6624, 0.792], ["O", 0.1045, 0.1587, 0.6762], ["O", 0.5041, 0.0116, 0.5135], ["Sc", 0.9749, 0.7783, 0.7154], ["O", 0.6469, 0.1287, 0.4649], ["O", 0.5783, 0.9047, 0.6706], ["O", 0.656, 0.9282, 0.9423], ["O", 0.6203, 0.1474, 0.681], ["O", 0.4412, 0.5053, 0.7826], ["Sc", 0.7919, 0.2188, 0.6885], ["Hf", 0.0408, 0.9957, 0.7839], ["Hf", 0.4885, 0.9332, 0.921], ["Hf", 0.0182, 0.6469, 0.9136], ["O", 0.201, 0.0519, 0.796], ["O", 0.2331, 0.3045, 0.6422], ["O", 0.7854, 0.2632, 0.6243], ["O", 0.1712, 0.6801, 0.8807], ["O", 0.651, 0.6208, 0.9746], ["O", 0.964, 0.8043, 0.5618], ["Sc", 0.5538, 0.0453, 0.6316], ["O", 0.6224, 0.1497, 0.5897], ["O", 0.3202, 0.4445, 0.5575], ["Hf", 0.6307, 0.1166, 0.5237], ["O", 0.5941, 0.7094, 0.7242], ["Sc", 0.4799, 0.8456, 0.5325], ["Hf", 0.6468, 0.5759, 0.6876], ["O", 0.5446, 0.4454, 0.7049], ["O", 0.4161, 0.4259, 0.9803], ["O", 0.7515, 0.8307, 0.8136], ["Hf", 0.5772, 0.1197, 0.7368], ["O", 0.7246, 0.209, 0.7509], ["Hf", 0.3285, 0.7122, 0.9007], ["O", 0.8139, 0.6618, 0.5174], ["O", 0.461, 0.2361, 0.7588], ["Hf", 0.0114, 0.0104, 0.665], ["O", 0.3917, 0.3842, 0.4708], ["O", 0.551, 0.7488, 0.7985], ["O", 0.4762, 0.7541, 0.9379], ["Hf", 0.8699, 0.8414, 0.8595], ["Hf", 0.1596, 0.1264, 0.525], ["O", 0.022, 0.35, 0.5789], ["Sc", 0.8552, 0.7202, 0.6272], ["O", 0.6157, 0.587, 0.4808], ["O", 0.1259, 0.1391, 0.9738], ["O", 0.0964, 0.9795, 0.4997], ["Hf", 0.7116, 0.7141, 0.7669], ["Sc", 0.5787, 0.7784, 0.6263], ["O", 0.0814, 0.4514, 0.6461], ["O", 0.8553, 0.3513, 0.4683], ["O", 0.4813, 0.6814, 0.5559], ["Hf", 0.7658, 0.3181, 0.9274], ["O", 0.6042, 0.4811, 0.571], ["O", 0.9423, 0.5946, 0.601], ["O", 0.8532, 0.8512, 0.9819], ["O", 0.8562, 0.0677, 0.6897], ["O", 0.8256, 0.4483, 0.8936], ["O", 0.883, 0.6308, 0.9532], ["Hf", 0.1585, 0.5856, 0.7383], ["O", 0.2828, 0.5838, 0.628], ["Sc", 0.3189, 0.9064, 0.6162], ["Sc", 0.1115, 0.7041, 0.8211], ["O", 0.6245, 0.3858, 0.9469], ["O", 0.3808, 0.8162, 0.6622], ["Sc", 0.4778, 0.8671, 0.7175], ["Hf", 0.8396, 0.5046, 0.8399], ["Hf", 0.3553, 0.6532, 0.6773], ["Hf", 0.181, 0.3982, 0.5926], ["Hf", 0.1211, 0.3236, 0.6903], ["O", 0.8464, 0.3669, 0.8071], ["O", 0.7595, 0.2301, 0.8719], ["O", 0.3477, 0.5763, 0.9351], ["Hf", 0.5271, 0.5327, 0.9452], ["O", 0.5146, 0.6319, 0.6511], ["O", 0.7796, 0.2235, 0.5409], ["O", 0.2853, 0.194, 0.494], ["O", 0.7168, 0.6055, 0.8193], ["O", 0.2022, 0.018, 0.5704], ["O", 0.1702, 0.9701, 0.6442], ["O", 0.0003, 0.4838, 0.5062], ["Hf", 0.6738, 0.329, 0.5763], ["O", 0.1165, 0.6423, 0.965], ["O", 0.022, 0.2076, 0.5123], ["O", 0.1332, 0.7277, 0.5054], ["O", 0.6209, 0.9559, 0.7469], ["O", 0.7454, 0.1488, 0.9453], ["O", 0.5681, 0.8717, 0.8681], ["O", 0.041, 0.9432, 0.7277], ["O", 0.7545, 0.7382, 0.8892], ["Hf", 0.6413, 0.6217, 0.541], ["Hf", 0.7944, 0.2043, 0.8081], ["O", 0.4926, 0.9036, 0.5928], ["Hf", 0.9204, 0.3355, 0.5264], ["O", 0.0405, 0.6889, 0.7631], ["O", 0.7308, 0.9805, 0.6274], ["O", 0.9663, 0.0749, 0.6106], ["Hf", 0.693, 0.078, 0.8916], ["O", 0.8205, 0.8128, 0.7337], ["O", 0.8569, 0.8622, 0.4775], ["Sc", 0.7501, 0.9112, 0.6861], ["Sc", 0.9976, 0.6248, 0.5407], ["O", 0.4375, 0.9919, 0.8022], ["O", 0.3746, 0.0789, 0.6285], ["O", 0.0156, 0.8669, 0.8212], ["O", 0.6395, 0.8018, 0.512], ["Sc", 0.3842, 0.3151, 0.5261], ["O", 0.5496, 0.2735, 0.5333], ["O", 0.2678, 0.7923, 0.5739], ["O", 0.9789, 0.7991, 0.9049], ["O", 0.3807, 0.8496, 0.4806], ["O", 0.3041, 0.5107, 0.7126], ["O", 0.4192, 0.6778, 0.8538], ["O", 0.9721, 0.6114, 0.8503], ["O", 0.3332, 0.8947, 0.8883], ["O", 0.8293, 0.9851, 0.8791], ["Sc", 0.9031, 0.4172, 0.6203], ["Sc", 0.0989, 0.6144, 0.6361], ["O", 0.7202, 0.7332, 0.6612], ["O", 0.9311, 0.1133, 0.7962], ["O", 0.2249, 0.5929, 0.794], ["Hf", 0.6076, 0.7003, 0.8576], ["Hf", 0.8059, 0.8359, 0.5352], ["Sc", 0.3142, 0.621, 0.5706], ["Sc", 0.3207, 0.1385, 0.7525], ["Sc", 0.6029, 0.9334, 0.8111], ["Hf", 0.2201, 0.1332, 0.623], ["O", 0.8159, 0.4223, 0.5668], ["O", 0.2564, 0.2841, 0.7297], ["O", 0.9261, 0.8568, 0.6596], ["O", 0.2603, 0.803, 0.8088], ["Hf", 0.8057, 0.0987, 0.5954], ["O", 0.0635, 0.4522, 0.7307], ["O", 0.7614, 0.0031, 0.5447], ["Sc", 0.7497, 0.7522, 0.9494], ["Sc", 0.8981, 0.497, 0.7078], ["O", 0.7679, 0.5709, 0.7368]]}, "structure_after_r2scan": {"lattice_angstrom": [[11.81, 0.0, 0.0], [0.0, 11.81, 0.0], [0.0, 0.0, 33.034]], "sites_fractional": [["In", 0.9755, 0.9586, 0.4523], ["In", 0.2785, 0.2696, 0.4382], ["In", 0.9613, 0.4688, 0.4458], ["In", 0.2375, 0.7565, 0.457], ["In", 0.483, 0.9777, 0.4505], ["In", 0.7459, 0.2379, 0.4363], ["In", 0.4979, 0.4966, 0.4432], ["In", 0.7277, 0.7195, 0.4566], ["P", 0.1192, 0.3737, 0.4038], ["P", 0.3783, 0.113, 0.4015], ["P", 0.1195, 0.8657, 0.4046], ["P", 0.3609, 0.6275, 0.407], ["P", 0.6203, 0.3728, 0.3984], ["P", 0.8834, 0.1059, 0.4031], ["P", 0.6208, 0.8607, 0.4071], ["P", 0.8647, 0.6211, 0.4053], ["In", 0.9984, 0.2428, 0.3581], ["In", 0.2426, 0.9937, 0.3582], ["In", 0.9953, 0.7438, 0.3586], ["In", 0.2473, 0.5011, 0.3585], ["In", 0.497, 0.244, 0.356], ["In", 0.7431, 0.99, 0.3599], ["In", 0.4939, 0.7463, 0.3597], ["In", 0.7483, 0.4995, 0.3565], ["P", 0.125, 0.125, 0.3128], ["P", 0.375, 0.375, 0.3128], ["P", 0.125, 0.625, 0.3128], ["P", 0.375, 0.875, 0.3128], ["P", 0.625, 0.125, 0.3128], ["P", 0.875, 0.375, 0.3128], ["P", 0.625, 0.625, 0.3128], ["P", 0.875, 0.875, 0.3128], ["In", 0.0, 0.0, 0.2681], ["In", 0.25, 0.25, 0.2681], ["In", 0.0, 0.5, 0.2681], ["In", 0.25, 0.75, 0.2681], ["In", 0.5, 0.0, 0.2681], ["In", 0.75, 0.25, 0.2681], ["In", 0.5, 0.5, 0.2681], ["In", 0.75, 0.75, 0.2681], ["P", 0.125, 0.375, 0.2234], ["P", 0.375, 0.125, 0.2234], ["P", 0.125, 0.875, 0.2234], ["P", 0.375, 0.625, 0.2234], ["P", 0.625, 0.375, 0.2234], ["P", 0.875, 0.125, 0.2234], ["P", 0.625, 0.875, 0.2234], ["P", 0.875, 0.625, 0.2234], ["In", 0.0, 0.25, 0.1788], ["In", 0.25, 0.0, 0.1788], ["In", 0.0, 0.75, 0.1788], ["In", 0.25, 0.5, 0.1788], ["In", 0.5, 0.25, 0.1788], ["In", 0.75, 0.0, 0.1788], ["In", 0.5, 0.75, 0.1788], ["In", 0.75, 0.5, 0.1788], ["P", 0.125, 0.125, 0.1341], ["P", 0.375, 0.375, 0.1341], ["P", 0.125, 0.625, 0.1341], ["P", 0.375, 0.875, 0.1341], ["P", 0.625, 0.125, 0.1341], ["P", 0.875, 0.375, 0.1341], ["P", 0.625, 0.625, 0.1341], ["P", 0.875, 0.875, 0.1341], ["In", 0.998, 0.0, 0.0876], ["In", 0.2486, 0.2577, 0.0865], ["In", 0.0055, 0.4958, 0.0895], ["In", 0.2428, 0.7574, 0.0892], ["In", 0.4969, 0.0067, 0.0883], ["In", 0.7527, 0.2469, 0.089], ["In", 0.4997, 0.5047, 0.0881], ["In", 0.7437, 0.7551, 0.0887], ["P", 0.1282, 0.3865, 0.038], ["P", 0.3861, 0.1442, 0.0413], ["P", 0.1283, 0.8837, 0.041], ["P", 0.3662, 0.6345, 0.0441], ["P", 0.6496, 0.3936, 0.0474], ["P", 0.8685, 0.1187, 0.0419], ["P", 0.6226, 0.8854, 0.0431], ["P", 0.8815, 0.6283, 0.0503], ["In", 0.0054, 0.2392, 0.0008], ["In", 0.2429, 0.0314, 0.9991], ["In", 0.9932, 0.7512, 0.0021], ["In", 0.2505, 0.5225, 0.9913], ["In", 0.5072, 0.2967, 0.0039], ["In", 0.7526, 0.9949, 0.9905], ["In", 0.4658, 0.7867, 0.0039], ["In", 0.7876, 0.5063, 0.9969], ["O", 0.2151, 0.2277, 0.5721], ["O", 0.359, 0.7124, 0.7364], ["Hf", 0.4044, 0.3888, 0.7388], ["O", 0.3816, 0.929, 0.9745], ["O", 0.4034, 0.0249, 0.723], ["O", 0.9178, 0.3209, 0.6879], ["O", 0.866, 0.3475, 0.972], ["O", 0.7084, 0.731, 0.5838], ["Hf", 0.29, 0.9365, 0.8331], ["O", 0.7702, 0.4843, 0.661], ["O", 0.1684, 0.6729, 0.6869], ["O", 0.1309, 0.5632, 0.5745], ["O", 0.66, 0.072, 0.826], ["O", 0.9484, 0.6302, 0.6798], ["O", 0.5666, 0.5513, 0.892], ["Sc", 0.1166, 0.8527, 0.5459], ["O", 0.5142, 0.071, 0.9029], ["Hf", 0.3761, 0.6507, 0.7931], ["O", 0.0901, 0.1531, 0.6754], ["O", 0.4986, 0.006, 0.5136], ["Sc", 0.9609, 0.7716, 0.7161], ["O", 0.6423, 0.1238, 0.4648], ["O", 0.566, 0.8957, 0.6708], ["O", 0.647, 0.9133, 0.9432], ["O", 0.6085, 0.1353, 0.6811], ["O", 0.4261, 0.4929, 0.7831], ["Sc", 0.7799, 0.2105, 0.6894], ["Hf", 0.0268, 0.9873, 0.785], ["Hf", 0.4801, 0.9194, 0.9223], ["Hf", 0.0064, 0.6374, 0.914], ["O", 0.1858, 0.0412, 0.7979], ["O", 0.2272, 0.2965, 0.6443], ["O", 0.7757, 0.2527, 0.6254], ["O", 0.1583, 0.6695, 0.8803], ["O", 0.6425, 0.6161, 0.9758], ["O", 0.9548, 0.7951, 0.5629], ["Sc", 0.5425, 0.0356, 0.631], ["O", 0.6135, 0.141, 0.5899], ["O", 0.3103, 0.4362, 0.5572], ["Hf", 0.626, 0.1102, 0.5233], ["O", 0.5809, 0.702, 0.7239], ["Sc", 0.4746, 0.8399, 0.5321], ["Hf", 0.6368, 0.5683, 0.6877], ["O", 0.53, 0.4407, 0.7054], ["O", 0.4114, 0.4278, 0.9837], ["O", 0.7369, 0.8218, 0.8141], ["Hf", 0.564, 0.1078, 0.7367], ["O", 0.711, 0.1956, 0.7518], ["Hf", 0.3136, 0.7015, 0.901], ["O", 0.8066, 0.6551, 0.5174], ["O", 0.4506, 0.2251, 0.7588], ["Hf", 0.001, 0.0024, 0.6655], ["O", 0.3879, 0.3808, 0.4705], ["O", 0.536, 0.7381, 0.7989], ["O", 0.4669, 0.7366, 0.9393], ["Hf", 0.8558, 0.8318, 0.8596], ["Hf", 0.1553, 0.1188, 0.5265], ["O", 0.0156, 0.3443, 0.5799], ["Sc", 0.8458, 0.7113, 0.6276], ["O", 0.6101, 0.5829, 0.4802], ["O", 0.1239, 0.1356, 0.9742], ["O", 0.0917, 0.9722, 0.5009], ["Hf", 0.6969, 0.7065, 0.7671], ["Sc", 0.5688, 0.7693, 0.6259], ["O", 0.0716, 0.4421, 0.6471], ["O", 0.8494, 0.3454, 0.4695], ["O", 0.4717, 0.6744, 0.5552], ["Hf", 0.7528, 0.3087, 0.9288], ["O", 0.5975, 0.4724, 0.5693], ["O", 0.9334, 0.5855, 0.6017], ["O", 0.8486, 0.8439, 0.9822], ["O", 0.8436, 0.0591, 0.6888], ["O", 0.808, 0.4379, 0.8938], ["O", 0.8718, 0.6178, 0.9523], ["Hf", 0.1488, 0.5779, 0.7379], ["O", 0.2753, 0.5645, 0.6278], ["Sc", 0.3072, 0.896, 0.6176], ["Sc", 0.0985, 0.6939, 0.8211], ["O", 0.6101, 0.375, 0.9497], ["O", 0.371, 0.8003, 0.6625], ["Sc", 0.4635, 0.854, 0.717], ["Hf", 0.8253, 0.4945, 0.8405], ["Hf", 0.3468, 0.6359, 0.6768], ["Hf", 0.1758, 0.3903, 0.5943], ["Hf", 0.1126, 0.3156, 0.6915], ["O", 0.8312, 0.3563, 0.8082], ["O", 0.7471, 0.2198, 0.8732], ["O", 0.3326, 0.5666, 0.9356], ["Hf", 0.5136, 0.534, 0.9468], ["O", 0.5069, 0.6215, 0.6502], ["O", 0.7734, 0.2155, 0.5417], ["O", 0.2783, 0.1915, 0.4951], ["O", 0.7032, 0.5958, 0.8194], ["O", 0.1969, 0.008, 0.5719], ["O", 0.1608, 0.9626, 0.6461], ["O", 0.9937, 0.4761, 0.5075], ["Hf", 0.6666, 0.3203, 0.5769], ["O", 0.1069, 0.6427, 0.9648], ["O", 0.0164, 0.1983, 0.5143], ["O", 0.1282, 0.7206, 0.5067], ["O", 0.6041, 0.9441, 0.7484], ["O", 0.7329, 0.139, 0.9469], ["O", 0.554, 0.8574, 0.8687], ["O", 0.0273, 0.9365, 0.7286], ["O", 0.7412, 0.7277, 0.8892], ["Hf", 0.633, 0.6147, 0.5404], ["Hf", 0.7796, 0.1936, 0.8091], ["O", 0.4804, 0.8947, 0.5931], ["Hf", 0.9147, 0.3265, 0.5276], ["O", 0.0302, 0.6816, 0.7625], ["O", 0.7185, 0.9673, 0.6266], ["O", 0.9549, 0.0605, 0.6105], ["Hf", 0.6818, 0.0681, 0.8927], ["O", 0.8064, 0.8055, 0.7341], ["O", 0.852, 0.8565, 0.4785], ["Sc", 0.7384, 0.9022, 0.6857], ["Sc", 0.9898, 0.6167, 0.5416], ["O", 0.4205, 0.9873, 0.8055], ["O", 0.3657, 0.0685, 0.6309], ["O", 0.0013, 0.8571, 0.8213], ["O", 0.6328, 0.796, 0.5121], ["Sc", 0.3807, 0.3115, 0.5253], ["O", 0.5447, 0.2659, 0.5331], ["O", 0.2499, 0.7793, 0.578], ["O", 0.9642, 0.7888, 0.9052], ["O", 0.3741, 0.8449, 0.4811], ["O", 0.2893, 0.494, 0.7119], ["O", 0.4061, 0.6626, 0.8549], ["O", 0.9594, 0.5995, 0.8505], ["O", 0.3216, 0.8814, 0.8903], ["O", 0.8177, 0.974, 0.8808], ["Sc", 0.8958, 0.4072, 0.6213], ["Sc", 0.0893, 0.6048, 0.6361], ["O", 0.7098, 0.7254, 0.6614], ["O", 0.9166, 0.1035, 0.7978], ["O", 0.2113, 0.5838, 0.7942], ["Hf", 0.5944, 0.6872, 0.8582], ["Hf", 0.7981, 0.8285, 0.5356], ["Sc", 0.3039, 0.6122, 0.5706], ["Sc", 0.3098, 0.1256, 0.7556], ["Sc", 0.5867, 0.9233, 0.8122], ["Hf", 0.2123, 0.125, 0.6247], ["O", 0.8093, 0.4126, 0.568], ["O", 0.2431, 0.2695, 0.7319], ["O", 0.9145, 0.8488, 0.6602], ["O", 0.2511, 0.7937, 0.8103], ["Hf", 0.795, 0.0883, 0.5964], ["O", 0.0524, 0.4452, 0.7312], ["O", 0.754, 0.9956, 0.545], ["Sc", 0.744, 0.7434, 0.9498], ["Sc", 0.8879, 0.4893, 0.7084], ["O", 0.7571, 0.5649, 0.7372]]}, "definitions": "The barrier for holes is the channel's valence edge less the insulator's, and that for electrons is the insulator's conduction edge less the channel's. By our own rule, the glass's valence edge passes over one filled level for every 20 anions, which in oxides usually puts it 0.2 to 0.7 eV under the highest, and with nitrogen can put it further. Its conduction edge passes over up to as many empty levels that are spread over fewer than ten atoms.", "run_times": ["r²SCAN and HSE06 on the channel's crystal in our DFT code (8 atoms): 28 s on 16 vCPUs (AMD EPYC).", "melt, quench and vibrations of the glass with PET-MAD, 6 runs (98 atoms): 1,134 to 1,281 s each on 4 vCPUs (Intel Xeon).", "r²SCAN relaxation of the glass in our DFT code, 6 runs (98 atoms): 154 to 332 s each on 16 vCPUs (AMD EPYC, Intel Xeon).", "levels of the glass in our DFT code, once with HSE06 and twice with dielectric-dependent PBE0, 6 runs (98 atoms): 350 to 711 s each on 16 vCPUs (AMD EPYC, Intel Xeon).", "melt and quench of the insulator on the channel with PET-MAD, 10 runs (240 atoms): 952 to 1,344 s each on 16 vCPUs (AMD EPYC, Intel Xeon).", "r²SCAN relaxation of the stack in our DFT code, 10 runs (240 atoms): 275 to 508 s each on 16 vCPUs (AMD EPYC, Intel Xeon)."]}